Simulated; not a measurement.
{"formula": "Y2Fe17C3", "space_group": "R-3m", "property": "plasma frequency and Fermi velocity", "method": {"name": "r²SCAN", "program": "The DFT code and BoltzTraP2 26.3.1", "known_error": "In our tests on 28 metals, its plasma frequencies missed the measured ones by 13% in the median and were mostly too high, most of all in the magnets Fe and FeSn, at 1.7 and 2.6 times the measured."}, "notes": ["BoltzTraP2 interpolated the bands from 663 irreducible k-points. The sums over the Fermi surface are at 300 K, without spin–orbit coupling. The plasma frequency is Drude's, unscreened. All electrons are taken to have one mean free path λ, which isn't calculated. Correlations that make electrons heavier are left out.", "These are the figures of the magnetic order that is given, and can change much with that order.", "The remaining notes are on the crystal's structure and ground state.", "r²SCAN puts the magnetic metals Cr, Fe and Co too low in energy beside many of their compounds, so one that has been made can seem unstable, most of all where that element is among its competing phases.", "r²SCAN can give a metal moments that are too large, or that the real one lacks, and can choose the wrong order."], "values": {"plasma_frequency_eV": 2.13, "rms_fermi_velocity_1e5_m_per_s": 2.01, "resistivity_times_mean_free_path_1e-16_ohm_m2": 25.0, "lowest_plasma_frequency_eV": 2.02, "highest_plasma_frequency_eV": 2.35, "resistivity_times_mean_free_path_along_best_axis_1e-16_ohm_m2": 22.3, "resistivity_times_mean_free_path_along_worst_axis_1e-16_ohm_m2": 26.6, "spin_polarisation_of_current_percent": 52}, "structure": {"cell": {"a": 8.713, "c": 12.534}, "sites": [["Y", "6c", 0, 0, 0.3419], ["Fe", "6c", 0, 0, 0.0961], ["Fe", "9d", 0.5, 0, 0.5], ["Fe", "18f", 0.2835, 0, 0], ["Fe", "18h", 0.1626, 0.8374, 0.1795], ["C", "9e", 0.5, 0, 0]], "relaxed_in": "r²SCAN", "starting_structure": "a calculated one from the Materials Project"}, "ground_state": {"method": "r²SCAN", "program": "dft", "energy_above_hull_meV_per_atom": 49, "magnetic_order": "ferromagnetic"}, "notes_on_the_results": {"notes": ["The plasma frequency is 2.02 eV in the ab plane and 2.35 along c, with a root mean square of 2.13.", "The resistivity times λ is 26.6 × 10⁻¹⁶ Ω m² in the ab plane and 22.3 along c, with a harmonic mean of 25.0.", "The mean plasma frequency is 1.86 eV for the majority spin and 1.05 eV for the minority spin, which add in squares. In these sums the two spins have 0.39 and 0.15 states per eV and atom, with root-mean-square velocities of 2.06 and 1.88 × 10⁵ m/s. With one relaxation time, the current's spin polarisation is 52%, in favour of the majority spin."]}, "run_times": {"this_property": ["r²SCAN single point with band energies, 14 runs (22 atoms, 400 k-points, spin-polarised): from 37 s (bands at 160 k-points) to 74 s (bands at 166 k-points) on 16 vCPUs (AMD EPYC), summing to 12 min.", "BoltzTraP2, band interpolation and Boltzmann transport, 4 runs (22 atoms, 18 bands): from 5 s (44 irreducible k-points) to 10 s (663 irreducible k-points) on 4 vCPUs (AMD EPYC), summing to 26 s.", "Together these used 3.4 vCPU-hours."]}}